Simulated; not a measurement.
{"material": "amorphous Hf₆₁Ba₃₉ oxynitride with 44% N", "nominal_atomic_percent": {"Ba": 16.81, "Hf": 26.3, "N": 25.03, "O": 31.86}, "how_its_cells_were_made": "The learned potential PET-MAD-S 1.6 cooled 6 melts of about 100 atoms (starting temperature 4500 K) at 99 K/ps, with its pressure corrected to DFT's, to 45% of their starting temperature, and then to 300 K in a few ps. VASP, in r²SCAN+rVV10 without spin, then relaxed each glass's atoms and volume at 0 K. Springs kept the hot anions from pairing. So fast a quench leaves more disorder than a real glass has, and the composition may really crystallise or unmix.", "cell": "Number 6 of 6. One cell's values scatter about the glass's.", "atoms_in_the_cell": {"Ba": 16, "Hf": 26, "N": 24, "O": 32}, "structure": {"method": "A learned potential's quench, last relaxed in r²SCAN+rVV10 by our DFT code.", "cubic_cell_side_angstrom": 11.935, "positions_angstrom": {"Ba": [[9.3, 4.09, 5.61], [8.62, 0.88, 8.21], [0.02, 1.16, 4.87], [0.42, 8.27, 4.17], [9.96, 6.7, 8.56], [1.22, 10.59, 7.78], [9.07, 4.03, 11.1], [1.44, 9.19, 11.75], [9.72, 7.24, 1.91], [1.39, 6.6, 8.54], [7.7, 10.77, 3.7], [5.88, 5.98, 8.39], [1.42, 4.68, 5.78], [5.22, 1.95, 3.59], [2.1, 2.1, 1.53], [5.35, 8.73, 2.37]], "Hf": [[7.46, 9.37, 7.98], [4.68, 3.4, 10.87], [6.78, 10.45, 10.78], [7.22, 7.15, 5.25], [11.64, 4.25, 2.7], [4.48, 9.3, 9.23], [2.93, 11.09, 3.87], [2.04, 1.55, 9.79], [5.94, 3.03, 7.08], [11.48, 11.0, 2.04], [2.99, 5.66, 2.5], [4.69, 5.31, 5.07], [7.16, 1.37, 0.66], [5.11, 0.8, 9.19], [11.47, 3.11, 8.33], [0.75, 4.67, 11.46], [3.53, 6.29, 11.22], [5.27, 11.07, 6.48], [3.17, 1.75, 6.85], [7.4, 7.11, 11.27], [3.38, 8.02, 5.8], [11.16, 0.93, 11.39], [5.81, 5.07, 1.2], [9.64, 1.47, 2.36], [10.16, 9.45, 10.57], [4.42, 11.8, 0.28]], "N": [[5.45, 5.49, 11.09], [3.78, 1.43, 10.99], [7.63, 1.38, 2.65], [7.55, 6.0, 1.02], [4.21, 3.48, 5.92], [6.64, 0.57, 10.64], [10.03, 11.6, 3.25], [4.64, 4.65, 3.05], [2.64, 0.52, 5.4], [5.3, 7.51, 5.04], [1.5, 2.59, 7.95], [5.93, 3.04, 0.65], [3.96, 6.81, 1.21], [3.37, 11.75, 1.98], [4.39, 10.17, 11.03], [10.8, 10.85, 11.85], [8.59, 10.15, 9.46], [11.66, 1.09, 1.45], [7.94, 7.62, 7.07], [5.5, 1.09, 6.93], [3.21, 0.35, 8.43], [2.87, 4.34, 11.0], [5.88, 10.73, 8.63], [5.22, 2.97, 8.95]], "O": [[3.56, 6.19, 6.73], [7.22, 10.55, 6.32], [3.55, 7.53, 9.57], [2.72, 6.43, 4.29], [9.43, 7.72, 11.26], [10.24, 3.01, 3.48], [6.67, 5.13, 5.53], [0.77, 0.08, 10.11], [3.9, 9.51, 7.16], [1.39, 6.61, 11.21], [6.27, 8.36, 9.53], [8.03, 8.07, 3.71], [10.37, 2.02, 9.73], [1.45, 8.21, 6.54], [11.3, 5.8, 3.78], [11.5, 4.73, 9.83], [11.72, 8.89, 9.47], [7.86, 3.18, 7.41], [0.76, 2.54, 11.17], [11.22, 4.8, 7.2], [2.95, 9.1, 4.12], [1.1, 3.27, 3.77], [10.98, 4.65, 0.8], [10.58, 2.05, 6.89], [0.91, 10.94, 3.58], [5.03, 11.02, 4.48], [7.09, 8.96, 0.19], [6.26, 11.43, 1.03], [1.47, 4.73, 1.58], [8.01, 5.93, 9.77], [11.82, 8.95, 1.8], [9.17, 1.59, 0.3]]}}, "density": {"method": "The volume that VASP's r²SCAN+rVV10 gave after the learned potential's quench.", "known_error": "It was 4% from the measured density (root mean square) in 45 oxide glasses and dense films.", "g_per_cm3": 7.51}, "thermal_conductivity": {"method": "Calculated by the harmonic theory of Allen and Feldman, in r²SCAN+rVV10 without spin, by our plane-wave PAW DFT code. That relaxed the cell's atoms again at its volume, to 0.003 eV/Å, and found its force constants by perturbation theory, at 500 eV and Γ. They were interpolated to 4×4×4 wavevectors, with the long-ranged forces of the Born charges. A mode's diffusivity sums its couplings to the others by the heat flux, and we gave that sum's delta function a Gaussian's standard deviation of 0.85 meV, which is four spacings of the lower half of the modes. The modes have Bose–Einstein statistics, and the structure is frozen at every temperature. Anharmonicity, the long free paths of sound waves, any electrons' heat and a film's interfaces are left out.", "known_error": "It usually reads low, and it failed its check on films. For about 55 bulk oxide glasses at room temperature, it gave a median 0.8 of the measured value, and 0.65 to 1.1 for eight in ten. About a quarter of those were measured as diffusivities, which we multiplied by our own heat capacities. For 19 oxide and nitride films the median was 0.8 too, but that range was 0.5 to 1.6, and it predicted the changes between one laboratory's films no better than assuming none. In–Zn and In–Ga–Zn oxides read 0.45 to 0.75, and no oxide of Hf or Zr could be checked. Other temperatures are nearly unchecked, and the cold values can be much lower still, as Si₃N₄'s was at 100 K.", "at_300_k_w_per_m_k": 0.553, "along_x_y_and_z_at_300_k_w_per_m_k": [0.524, 0.558, 0.577], "by_temperature_w_per_m_k": {"100 K": 0.332, "150 K": 0.416, "200 K": 0.477, "250 K": 0.521, "300 K": 0.553, "400 K": 0.592, "500 K": 0.614, "600 K": 0.627}}, "dielectric_response": {"method": "Perturbation theory in r²SCAN+rVV10 by our DFT code, on a shifted 2×2×2 mesh, with the ions' part from the harmonic modes at Γ. One soft mode can dominate that part in a cell.", "known_error": "These weren't themselves checked against measurements. In 356 oxide cells both constants were a median 2% above those of a method in VASP, whose static constant erred by about 25% against measured oxides. That one was 1.6 to 1.8 times too high for five of nine films with much La or Zr, and only 0.4 to 0.6 of the four highest measured constants, those of Nb₂O₅, SrTa₂O₆, LaLuO₃ and a bismuth borate.", "electronic_dielectric_constant": 4.7, "static_dielectric_constant": 16.9, "mean_born_charges_e": {"Ba": 2.8, "Hf": 4.07, "N": -2.95, "O": -2.49}}, "run_times": ["r²SCAN+rVV10 relaxation, perturbation theory with a field and Allen–Feldman sums in our DFT code (98 atoms): 1,220 s on 16 vCPUs (AMD EPYC)."]}